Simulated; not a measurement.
{"formula": "TmBi2O4Cl", "space_group": "P4/mmm", "property": "surface energy and band edges", "of": {"face": "(1 1 4)", "termination": "BiO2, with TmCl at 0.17 Å beneath it as cut"}, "method": {"name": "r²SCAN on a slab", "program": "our DFT code"}, "notes": ["The cut breaks 10.5 Bi–Cl (3.37 Å), 5.3 Bi–O (2.22 Å) and 5.3 Tm–O (2.34 Å) bonds per nm², for the two new faces together.", "The slab is bare and stoichiometric. A learned potential (PET-OMat) chose its cut and starting positions, from which r²SCAN relaxed it, with its middle held.", "The values leave out spin–orbit coupling.", "The remaining notes are on the crystal's structure and ground state.", "Tm is calculated as trivalent, with its 4f electrons held in the core, so their moment and levels are left out. Its PAW file is pslibrary's, regenerated with an added f projector that was set by agreement with VASP.", "Tm's empty 4f level may really lie below the conduction band, and narrow the gap.", "The gap in r²SCAN is typically 20 to 30% too narrow, by our tests.", "With spin–orbit coupling a gap in r²SCAN is usually too narrow, so it needn't be nearer the real one than the gap without.", "The ground state's values with spin–orbit coupling are our DFT code's without it, plus the changes that VASP finds in r²SCAN, since our DFT code can't add it with our PAW files that hold 4f electrons in the core."], "caution": "Some of these results are doubtful; see the notes after them.", "structure": {"cell": {"a": 3.83, "c": 8.946}, "sites": [["Tm", "1a", 0, 0, 0], ["Bi", "2h", 0.5, 0.5, 0.2756], ["O", "4i", 0, 0.5, 0.1502], ["Cl", "1b", 0, 0, 0.5]], "relaxed_in": "r²SCAN", "starting_structure": "a measured one from the Crystallography Open Database", "slab": {"atoms": 72, "thickness_A": 15.5, "surface_cell": {"a": 5.42, "b": 14.05, "gamma": 90.0}}}, "values": {"surface_energy_J_per_m2": null, "ionisation_energy_eV": null, "electron_affinity_eV": null}, "ground_state": {"method": "r²SCAN", "program": "our DFT code", "energy_above_hull_meV_per_atom": 0, "magnetic_order_without_4f_moments": "none"}, "notes_on_the_results": {"notes": ["More than 3.5 Å below the face, neighbouring atoms move 0.5 Å against each other as the slab relaxes, so it may no longer be a piece of this crystal. So its figures are unreliable, and none is given as a value.", "The remaining notes are on the crystal's structure and ground state.", "The ground state's band edges weren't searched for again with spin–orbit coupling, so its gap with that may be too wide."], "on_the_method": {"known_error": "None applies, since it gives no value."}}, "run_times": {"this_property": ["The learned potential PET-OMat, first guess at the structure, which DFT may not use (8 atoms): 8 s on 4 vCPUs (AMD EPYC).", "The learned potential PET-OMat, screening and relaxations of candidate slabs, 3 runs (at most 128 atoms): from 95 s (1 face) to 6.5 min (13 faces) on 16 vCPUs (AMD EPYC), summing to 10 min.", "Our DFT code, r²SCAN relaxation in a fixed cell, 6 runs (cell with vacuum): from 12 s (48 atoms, 9 k-points, 2 steps) to 63 s (72 atoms, 6 k-points, 8 steps) on 16 vCPUs (AMD EPYC), summing to 3.1 min.", "Our DFT code, r²SCAN single point, 8 runs: from 9 s (16 atoms, 48 k-points) to 53 s (32 atoms, 12 k-points, cell with vacuum) on 4 vCPUs (AMD EPYC), summing to 3.7 min.", "Our DFT code, r²SCAN single point, 3 runs (cell with vacuum): from 22 s (48 atoms, 12 k-points) to 42 s (72 atoms, 8 k-points) on 16 vCPUs (AMD EPYC), summing to 88 s.", "Our DFT code, r²SCAN single point with band energies, 3 runs (cell with vacuum): from 32 s (48 atoms, 16 k-points, bands at 17 k-points) to 72 s (72 atoms, 8 k-points, bands at 18 k-points) on 16 vCPUs (AMD EPYC), summing to 2.4 min.", "Our DFT code, r²SCAN single point with band energies, 2 runs (8 atoms, bands at 1 k-point): 7 s (72 k-points) and 7 s (64 k-points) on 4 vCPUs (AMD EPYC).", "Our DFT code, HSE06 single point with band energies (8 atoms, 72 k-points, bands at 2 k-points): 30 s on 16 vCPUs (AMD EPYC).", "Our DFT code, HSE06 single point, 2 runs (32 atoms, cell with vacuum): 2.1 min (9 k-points) and 17 min (8 k-points) on 16 vCPUs (AMD EPYC).", "Together these used 10 vCPU-hours.", "These runs were for 3 cuts of its faces together."]}}